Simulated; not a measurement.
{"formula": "Y8ZnTe4Se3", "space_group": "R-3m", "property": "plasma frequency and Fermi velocity", "method": {"name": "r²SCAN+rVV10", "program": "The DFT code and BoltzTraP2 26.3.1", "known_error": "In our tests on 28 metals, its plasma frequencies missed the measured ones by 13% in the median and were mostly too high, most of all in the magnets Fe and FeSn, at 1.7 and 2.6 times the measured."}, "notes": ["BoltzTraP2 interpolated the bands from 1024 irreducible k-points. The sums over the Fermi surface are at 300 K, without spin–orbit coupling. The plasma frequency is Drude's, unscreened. All electrons are taken to have one mean free path λ, which isn't calculated. Correlations that make electrons heavier are left out."], "values": {"plasma_frequency_eV": 2.81, "rms_fermi_velocity_1e5_m_per_s": 4.2, "resistivity_times_mean_free_path_1e-16_ohm_m2": 28.1, "lowest_plasma_frequency_eV": 2.33, "highest_plasma_frequency_eV": 3.02, "resistivity_times_mean_free_path_along_best_axis_1e-16_ohm_m2": 24.4, "resistivity_times_mean_free_path_along_worst_axis_1e-16_ohm_m2": 40.7}, "structure": {"cell": {"a": 8.362, "c": 21.057}, "sites": [["Y", "6c", 0, 0, 0.2602], ["Y", "18h", 0.1613, 0.8387, 0.0733], ["Zn", "3a", 0, 0, 0], ["Te", "3b", 0, 0, 0.5], ["Te", "9d", 0.5, 0, 0.5], ["Se", "9e", 0.5, 0, 0]], "relaxed_in": "r²SCAN+rVV10", "starting_structure": "a calculated one from the Alexandria database"}, "ground_state": {"method": "r²SCAN+rVV10", "program": "dft", "energy_above_hull_meV_per_atom": 14, "magnetic_order": "none"}, "notes_on_the_results": {"notes": ["The plasma frequency is 3.02 eV in the ab plane and 2.33 along c, with a root mean square of 2.81. On their own k-mesh, these sums have 0.46 states per eV and atom at the Fermi level.", "The resistivity times λ is 24.4 × 10⁻¹⁶ Ω m² in the ab plane and 40.7 along c, with a harmonic mean of 28.1."]}, "run_times": {"this_property": ["r²SCAN+rVV10 single point with band energies, 9 runs (16 atoms, 5×5×5 k-mesh): from 10 s (bands at 65 k-points) to 89 s (bands at 1,024 k-points) on 16 vCPUs (AMD EPYC), summing to 5.7 min.", "BoltzTraP2, band interpolation and Boltzmann transport, 5 runs (16 atoms, 6 bands): from 3 s (32 irreducible k-points) to 8 s (1,024 irreducible k-points) on 4 vCPUs (AMD EPYC), summing to 20 s.", "Together these used 93 vCPU-minutes."]}}